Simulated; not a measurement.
{"formula": "MoTe2", "space_group": "P6_3/mmc", "property": "point defect", "of": {"defect": "Ta on Mo's site"}, "method": {"name": "DD-RSH-CAM supercell at one k-point, with the atoms relaxed from where r²SCAN+rVV10 left them after a search in PBEsol, and corrected for its size, with r²SCAN+rVV10's changes of energy in a larger supercell of 114 atoms", "program": "VASP 6.6.1, with our DFT code for the band gap and the permittivities, and pydefect 0.10.1 for the correction", "known_error": "Four deep acceptors' levels were 0.4 to 1.2 eV deeper than measured; those tests had no larger supercell and no relaxation in the hybrid."}, "notes": ["Charges from +1 to −1 were calculated, in a supercell of 54 atoms whose images lie 10.6 Å apart. There, at one mean-value k-point, away from Γ, VASP relaxed nine defect structures with PBEsol, and then, with r²SCAN+rVV10, the best at each charge that the defect held. A relaxation stops, often at its first step in the second functional, once it is predicted to gain under 4 meV more in the first or 8 meV in the second, and that gain is counted. One that runs out of steps may have up to 50 meV left. The size correction (after Kumagai and Oba) uses a static permittivity of 9 to 20 by axis.", "Where Ta has a partly filled d or f shell, its levels are less sure, since its starting structures and spins are r²SCAN's, and a hybrid too can misplace such a shell.", "Only the nearest neighbours are listed, so longer bonds may be left out.", "The remaining notes are on the crystal's structure and ground state.", "Without spin–orbit coupling, a narrow gap in r²SCAN+rVV10 of a compound of Sb, Te, Hg or Tl can be too wide as well as too narrow."], "caution": "Some of these results are doubtful; see the notes after them.", "structure": {"cell": {"a": 3.542, "c": 14.18}, "sites": [["Mo", "2c", "1/3", "2/3", 0.25], ["Te", "4f", "1/3", "2/3", 0.6234]], "relaxed_in": "r²SCAN+rVV10", "starting_structure": "a measured one from the Crystallography Open Database"}, "values": {"host_band_gap_eV": 1.14, "stable_charges": [0, -1], "transition_levels": [{"charges": "0/-1", "above_valence_band_eV": null, "below_conduction_band_eV": null}]}, "ground_state": {"method": "r²SCAN+rVV10", "program": "our DFT code", "energy_above_hull_meV_per_atom": 0, "magnetic_order": "none"}, "notes_on_the_results": {"notes": ["VASP then relaxed the perfect cell and two of the defect's structures in DD-RSH-CAM, on the same lattice but without dispersion forces. The perfect cell's atoms moved by up to 0.02 Å, which gained 0.12 eV, and the defect's structures were given the same moves beforehand. The valence-band top is the perfect cell's highest level, moved by r²SCAN's step from its k-point to the true top. The gap of 1.14 eV is DD-RSH-CAM's by our DFT code on r²SCAN's structure, plus the 0.01 eV by which relaxing widened it at the cell's k-point. These values leave out spin–orbit coupling, which narrows the ground state's gap by 0.02 eV. DD-RSH-CAM's share of exact exchange falls from 100% at short range to 6% at long range, which is the inverse of the crystal's electronic permittivity, and is half way between at 0.4 Å. Where a band edge is made of d levels whose shell isn't full, DD-RSH-CAM's gap can be far too wide: by 1 to 3 eV in the monoxides from MnO to NiO (Liu et al., 2020, J. Phys.: Condens. Matter 32, 015502). In our tests it is 0.7 eV too wide in TiO₂, whose shell is empty, and in LiCoO₂, whose cobalt has no moment, it is 6.5 eV where HSE06 gives 4.2.", "A carrier is widely spread in the hybrid. In so small a cell its exchange with itself and the size correction then make its level too deep, so that isn't settled. In our tests such acceptors came out 0.15 to 0.35 eV deeper than measured.", "With r²SCAN+rVV10, VASP also relaxed the states that are stable or nearly so in a larger supercell, of 114 atoms whose images lie 15.4 Å apart, and corrected them likewise. That changed their energies by −0.04 eV at 0 and −0.07 eV at −1. DD-RSH-CAM wasn't run in that cell, and its energies at those charges are given the same changes.", "As the Fermi level rises through the gap, the defect's charge goes from 0 to −1. (0/−1) isn't settled, and came out 0.21 eV above the valence-band top and 0.93 eV below the conduction-band bottom. No positive state was found to be stable in the gap.", "Counting from the valence-band top, the study from r²SCAN+rVV10's energies, in HSE06's gap of 1.2 eV, has (0/−1) shallow, about 0.076 eV from the valence-band top by a hydrogen-like model.", "At a charge of 0, with one unpaired electron and 67% of the atoms' spin on six Mo, it has 6 Te at 2.75 Å, where Mo had 6 Te at 2.71 Å. At a charge of −1, it has 6 Te at 2.75 Å, where Mo had 6 Te at 2.71 Å.", "The defect's own relaxation in DD-RSH-CAM gained 0.00 eV at 0 and 0.00 eV at −1. At a charge of 0 a carrier has a wide orbital, which in so small a cell gains up to 0.11 eV too much by exchange with itself, so it may be bound that much less.", "The following capture's numbers are only for information, and aren't settled, since its level isn't. At a charge of 0 the defect can capture an electron from the conduction-band bottom, which frees 0.93 eV. The atoms then move, by 0.3 amu^½ Å in mass-weighted distance, and give 0.01 eV to phonons, so the emission peaks at 0.92 eV. They relax too little within the cell for the phonons' energy to be told from noise, but by a classical estimate the band is 0.05 eV wide at half its height at 300 K. The two states' parabolas cross 21.1 eV up, which is the classical barrier to capture without light. Any error in DD-RSH-CAM's gap passes into these energies."]}, "run_times": {"this_property": ["Our DFT code, r²SCAN DFPT permittivity and Born charges with their ground state (6 atoms, 243 k-points, 243-point k-mesh for the density and further k-points of its own for the field's response): 26 s on 4 vCPUs (Intel Xeon 6975P-C).", "Our DFT code, RPA@r²SCAN dielectric matrix at one q-point with its ground state (6 atoms, 9 k-points, 643 empty bands, 150 eV screening cutoff): 11 s on 16 vCPUs (AMD EPYC).", "Our DFT code, DD-RSH-CAM single point, 2 runs (6 atoms, 128 k-points): 24 s each on 16 vCPUs.", "Our DFT code, DD-RSH-CAM's screened stand-in single point with band energies (6 atoms, 128 k-points, bands at 3 k-points): 55 s on 16 vCPUs (AMD EPYC).", "Our DFT code, r²SCAN single point, 2 runs (6 atoms): 9 s (363 k-points) and 11 s (98 k-points) on 4 vCPUs.", "Our DFT code, r²SCAN single point with band energies, 3 runs (6 atoms): from 5 s (243 k-points, bands at 14 k-points) to 10 s (243 k-points, bands at 91 k-points) on 4 vCPUs, summing to 21 s.", "Our DFT code, HSE06 single point with band energies (6 atoms, 128 k-points, bands at 3 k-points): 39 s on 16 vCPUs (AMD EPYC).", "Our DFT code, HSE06 single point (6 atoms, 128 k-points): 21 s on 16 vCPUs (AMD EPYC).", "Our DFT code, r²SCAN DFPT Γ-point phonons, permittivity and Born charges with their ground state (6 atoms, 243 k-points, 243-point k-mesh for the density and further k-points of its own for the field's response): 24 s on 16 vCPUs (AMD EPYC).", "pydefect, finite-size charge corrections, 12 runs: 2 to 4 s each on 4 vCPUs, summing to 32 s.", "Its runs, timed or not, include those on the perfect crystal, and the semilocal search for the defect's structures."]}}